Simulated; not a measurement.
{"formula": "Ba6Fe8S15", "space_group": "I4/m", "property": "magnetic ordering temperature, exchange couplings and magnons", "method": {"name": "r²SCAN linear response, with a classical Monte Carlo", "program": "The DFT code and UppASD 6.0.2"}, "notes": ["These values belong to the calculated collinear order, which may well not be the real one, and another order would have others.", "The spins are turned slightly, with all the electrons free to relax, and the energy is mapped on E = −Σ J e·e over pairs of unit vectors, so a positive J favours parallel spins.", "The model leaves out anisotropy, which can hold a collinear order against a small gain.", "The Curie–Weiss temperature is much rougher than an ordering temperature, and can have the wrong sign where couplings compete.", "A coupling's neighbours are the number of such pairs that an atom of its first site has, on average.", "With the same couplings, quantum spins S would have mean-field and Curie–Weiss temperatures (S + 1)/S times as large as these classical ones.", "An element's sites are numbered as they come in the structure.", "The remaining notes are on the crystal's structure and ground state.", "r²SCAN's large moments can open a gap in a chalcogenide or pnictide of Fe, Co or Ni that is really a metal, as FeSe is, though a real gap may also be over twice as wide.", "r²SCAN can choose the wrong magnetic order, or give one to a crystal that really has none."], "caution": "Some of these results are doubtful; see the notes after them.", "structure": {"cell": {"a": 11.55, "c": 10.15}, "sites": [["Ba", "4e", 0, 0, 0.3044], ["Ba", "8h", 0.1266, 0.2516, 0], ["Fe", "16i", 0.0636, 0.3452, 0.3703], ["S", "2a", 0, 0, 0], ["S", "4c", 0, 0.5, 0], ["S", "8h", 0.3065, 0.6105, 0], ["S", "16i", 0.078, 0.7233, 0.2304]], "relaxed_in": "r²SCAN", "starting_structure": "a measured one from the Crystallography Open Database"}, "values": {"neel_temperature_K": null, "mean_field_temperature_K": null, "curie_weiss_temperature_K": -176, "model_keeps_the_order": false, "magnon_bandwidth_meV": null, "mean_spins_with_what_they_induce_μB": {"Fe": 4.02}, "chief_couplings": [{"pair": "Fe–Fe", "distance_Å": 2.63, "neighbours": 1, "spins": "parallel", "J_meV": 110.5}, {"pair": "Fe–Fe", "distance_Å": 3.67, "neighbours": 2, "spins": "opposed", "J_meV": -48.9}, {"pair": "Fe–Fe", "distance_Å": 3.87, "neighbours": 1, "spins": "parallel", "J_meV": 6.9}, {"pair": "Fe–Fe", "distance_Å": 4.68, "neighbours": 1, "spins": "parallel", "J_meV": -58.5}, {"pair": "Fe–Fe", "distance_Å": 5.76, "neighbours": 2, "spins": "opposed", "J_meV": -1.9}, {"pair": "Fe–Fe", "distance_Å": 5.76, "neighbours": 2, "spins": "opposed", "J_meV": 1.7}, {"pair": "Fe–Fe", "distance_Å": 7.01, "neighbours": 2, "spins": "opposed", "J_meV": -2.1}]}, "ground_state": {"method": "r²SCAN", "program": "dft", "energy_above_hull_meV_per_atom": 14, "magnetic_order": "antiferromagnetic"}, "notes_on_the_results": {"notes": ["In this calculation it is an insulator, with a gap of 0.40 eV. That is judged on a k-mesh, between whose points so narrow a gap may close. The moments on S2 (0.32 μB) and S3 (0.30 μB) count as induced, and not as spins. Induced moments are by Hirshfeld's partitioning.", "All of one atom's couplings add up to: Fe +163 meV. In such a sum each counts as positive where it favours this order. The model fades them out between 7 and 14 Å, and each sum is of the faded ones, though the chief couplings are given whole. In the model, parallel spins lie 104 meV per spin above this order, with the structure held.", "Cooled in UppASD, the model ends in another collinear order, 2.8 meV per spin below this order. That gain is 3.3% of the cooled state's energy. In that state the Fe–Fe pairs at 3.67 Å that are opposed in this order have a mean cosine of 0.00, and the Fe–Fe pairs at 4.68 Å that are parallel in this order have a mean cosine of −1.00.", "In a classical Monte Carlo (UppASD) the cooled state orders at 56 K, against 652 K in mean field. Since that state isn't the collinear order that was calculated, neither of its temperatures is given as a value. Couplings from small turns may not hold so far from the calculated order, so they suggest only that turning some spins would lower it. Many other orders have almost the same energy, and the order in which the simulated sample began may only be frozen in, so the Monte Carlo's figure is an upper bound.", "The response is on a k-mesh of 36 points, with a smearing of 0.05 eV.", "For Cr, Mn, Fe and Ni, r²SCAN's couplings are usually too strong (judging by Alaei et al., arXiv:2504.15764). Classical spins order too low, which partly hides that in the temperature."]}, "run_times": {"this_property": ["r²SCAN single point (58 atoms, 3×3×3 k-mesh, spin-polarised, light settings): 20 s on 16 vCPUs (AMD EPYC).", "r²SCAN single point with exchange couplings (58 atoms, 36 k-points, spin-polarised): 3.4 min on 60 vCPUs (Intel Xeon).", "UppASD, classical Heisenberg Monte Carlo temperature scan with the model's ground state (16 spins and 1,080 couplings per cell, supercells of some thousands of spins): 3.7 min on 2 vCPUs (AMD EPYC).", "Together these used 3.6 vCPU-hours."]}}